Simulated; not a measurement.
{"property": "core-level binding energies and their shifts (XPS)", "surface": "hydroxylated wurtzite ZnO(10-10), with 3.0 terminal OH, 3.0 bridging OH and 3.0 H₂O per nm²", "species": "What this step leaves on the surface.", "step": "First ligand exchange, on hydroxylated wurtzite ZnO(10-10), with 3.0 terminal OH, 3.0 bridging OH and 3.0 H₂O per nm²: WF₆ binds at O–H and loses F as HF", "equation": "O–H* + WF₆ → O–WF₅* + HF", "notation": "A star marks what is bound to the surface.", "molecules": ["WF₆, tungsten hexafluoride", "HF, hydrogen fluoride"], "structure_from": "r²SCAN+rVV10 in our DFT code relaxed it, after a search with a learned potential. Nothing here shows that the step occurs, and the product may have lower forms.", "series": ["Core levels after a step on several surfaces: WF₆ binds at X–H and loses F as HF, changing the surface"], "slab": "The slab was cut from the bulk crystal, with 4 bilayers, of which the lowest 2 are held. Water was partly split on it, at places that were sought with the learned potential PET-MAD and ranked in r²SCAN+rVV10. Its back has the same ending, which is held too. Here its cell has 80 O, 64 Zn, 31 H, W and 5 F in all, on 1.34 nm², which makes 0.75 of the added species per nm².", "definition": "A binding energy is the energy that takes one electron out of that atom's core shell, with the other electrons relaxed and the nuclei held, as in the main line of an X-ray photoelectron spectrum (XPS). It counts from the clean face's vacuum level, with the substrate's own lines held where they are on the clean face, as spectra are aligned in practice. A measured spectrum counts from the sample's Fermi level, and so lies several eV lower, so it's the distances between the lines here, the substrate's included, that compare with one. A shift is this line less the other, so that a positive one is a higher binding energy. Its initial-state part is the change in the depth of the shell's Kohn–Sham level without a hole, and its final-state part is the rest, which is negative where the hole is better screened. Satellites, multiplets and vibrations are left out.", "method": "Plane-wave PAW DFT in VASP 6.6.1, in r²SCAN, HSE06 and PBEsol, all on that one structure, with a cutoff of 450 eV, real-space projectors, Gaussian smearing of 0.05 eV, the Γ point, and the Coulomb kernel cut off across the vacuum. The PAW files are O, Zn, H, W_sv_GW and F. Each energy is the difference of two self-consistent total energies, with and without the hole (ΔSCF). The hole is spherical and has no spin, and the rest of the core is frozen. The runs have no spin. The electron leaves the slab. Our own classical correction turns the thin slab, with a hole in every cell, into a thick solid with one hole. It treats the hole as a charge in a layered dielectric (after Komsa and Pasquarello, Phys. Rev. Lett. 110, 095505, 2013), whose permittivity is the slab's own answer to a field in r²SCAN. With a hole the bands' fillings are held, with few or no empty bands, so VASP's warnings of too few bands and of their order are expected. The energy is minimised until a step gains under 3 meV, or for at most 16 steps (twice, if those still gain over 30), in PBEsol from the ground state's orbitals, and then in each other functional from the last one's. That aims at the state which grows out of the ground state, though where the hole pulls an empty level down, electrons can drift into it. Charges are Bader's, from critic2, and count the hole's own. They're only a rough guide to a shift, since a hole makes its atom's basin swell, and the border between two atoms of one element moves easily. So a species' gain of Bader electrons overstates what the hole draws from the slab, most of all where its atom is bonded to the surface. A bond here is a distance within about 0.4 Å of the sum of two covalent radii.", "scale": "The calculation gives only differences, so each functional is made to match one measured line of each element, which no shift depends on: W 4f7/2 at 31.4 eV from the Fermi level in tungsten (as given by the X-Ray Data Booklet), with HSE06 made to match r²SCAN on a smaller cell of it; F 1s at 694.31 eV in HF gas (as given by Beach, 1985); O 1s at 539.9 eV in H2O gas (as given by Ozaki et al., 2016); Zn 2p3/2 at 1021.8 eV from the Fermi level in zinc (as given by the X-Ray Data Booklet), with HSE06 made to match r²SCAN on ZnMe2 gas instead. ", "known_errors": "Our lab check was on OH, water and small molecules on oxides, half of them on TiO₂. r²SCAN missed 14 measured shifts between two lines of one element in one sample by 0.30 eV on average, or 11% of their mean size (HSE06 by 0.31 eV and PBEsol by 0.29 eV), and by 1.1 at most, and had the right sign in 14 of the 14 of 0.2 eV or more. It missed 4 distances between lines of unlike elements by 0.34 eV on average, or 0.16% (HSE06 by 0.26 eV and PBEsol by 0.53 eV), and by 0.5 at most. That met our own marks. It had no case like this one, with such a species on this sort of substrate, so these values' errors may be larger. A transition metal's own line in a compound is less sure: r²SCAN missed 6 measured shifts of Ti, Cr, Fe and Co between gases by 0.45 eV on average, or 18% (HSE06 by 0.30 eV). The scale of W and Zn is set in a metallic crystal, and carries over to other materials less well. On such scales r²SCAN's binding energies of gases were off from measurements by -0.1 to +0.1 eV for Sn, -1.2 to -0.3 eV for Ti, -1.1 to -0.3 eV for Cr, +0.3 to +0.4 eV for Fe and +0.2 to +0.9 eV for Co (at most 0.3%), and no other element was tested. A distance between such a line and another element's has that error too, and shifts between like compounds should be surer. On the molecules by which we chose the PAW files, r²SCAN's shifts differed on average from those of all-electron PySCF, whose whole core relaxes, by 0.07 eV for W (1%; 4 molecules; 0.03 eV in the final-state part alone), 0.03 eV for F (3%; 8 molecules; 0.01 eV in the final-state part alone), 0.03 eV for O (2%; 8 molecules; 0.05 eV in the final-state part alone) and 0.14 eV for Zn (6%; 3 molecules; 0.29 eV in the final-state part alone). In tests on a few insulators and semiconductors, a line moved by 0.03 eV on average and 0.16 at most with the holes twice as far apart, at the same coverage (21 holes, in PBEsol); by 0.03 eV on average and 0.10 at most with a thicker slab (9 holes, in PBEsol); by 0.01 eV on average and 0.08 at most with a finer k-mesh (15 holes, in PBEsol); by 0.03 eV on average and 0.13 at most with a cutoff of 600 eV and exact projectors (9 holes, in r²SCAN). Between our thin slabs of one compound, the distance of the substrate's own lines from each other varies by up to about 0.4 eV (0.7 in SrTiO₃). No shift of a surface species from a free molecule was checked against measurements, and such a one also has the error of the face's vacuum level. The lines are for this coverage, and include the field of the species in the other cells. In three PBEsol tests outside metals, a quarter of the coverage moved a line by 0.14 to 0.37 eV, or 14 to 27% of the species' change to the vacuum level. A line also depends on its structure: bonds 0.02 Å shorter moved one molecule's Hf 4f by 0.22 eV.", "doubts_on_the_structure": ["Each line's atom is described by its bonds in the structure that was used."], "substrate": {"about": "Its own lines are of a hole on one atom near the clean slab's middle, which is only 6 Å under its outermost atoms, moved by their initial-state shifts to the mean of that element's atoms there.", "binding_energy_eV": {"Zn 2p3/2": {"r²SCAN": 1025.69, "HSE06": 1025.85, "PBEsol": 1025.55}, "O 1s": {"r²SCAN": 534.95, "HSE06": 534.95, "PBEsol": 535.05}}, "electronic_permittivity_in_the_slab's_middle_in_r²SCAN": 4.3, "change_of_the_vacuum_level_from_the_clean_face's_in_r²SCAN_eV": 0.92}, "lines": [{"line": "W 4f7/2", "atom": "W1", "which_is": "W in F5W, bonded to 5 F, and to O of the surface", "atoms_like_it_with_itself": 1, "bond_lengths_ang": {"F": [1.84, 1.85, 1.88, 1.9, 1.92], "surface O": [1.76]}, "height_over_the_clean_face's_outermost_heavy_atom_ang": 1.7, "rerun": "So r²SCAN and HSE06 were run again from r²SCAN's own ground state, which stops sooner, with less of that transfer, and those are the values here. Where a transfer is real, the first value may be the better one. PBEsol's correction for the images takes the new dipole too. At first r²SCAN gave 41.36 eV.", "doubt": "Its energy was slow to settle, probably as electrons drifted into a level that the hole pulls down. So every functional's value may include some or all of that transfer, and a measured line may be split, or lie higher. The functionals differ by over 1 eV, which is far more than usual.", "binding_energy_eV": {"r²SCAN": 42.14, "HSE06": 42.71, "PBEsol": 41.42}, "shifts": [{"from": "free WF6's W bonded to 6 F", "eV": {"r²SCAN": -3.73, "HSE06": -3.73, "PBEsol": -3.76}, "initial-state_part_in_r²SCAN_eV": -2.09, "final-state_part_in_r²SCAN_eV": -1.64}], "in_r²SCAN": {"bader_charge_without_and_with_the_hole_e": [3.31, 3.16], "species'_gain_of_bader_electrons_with_the_hole": 0.49, "correction_for_the_hole's_images_already_included_eV": 2.96}}, {"line": "F 1s", "atom": "F2", "which_is": "F in F5W, bonded to W", "atoms_like_it_with_itself": 1, "bond_lengths_ang": {"W": [1.88]}, "height_over_the_clean_face's_outermost_heavy_atom_ang": 3.3, "doubt": "Its energy was slow to settle, probably as electrons drifted into a level that the hole pulls down. So every functional's value may include some or all of that transfer, and a measured line may be split, or lie higher. ", "binding_energy_eV": {"r²SCAN": 689.79, "HSE06": 689.91, "PBEsol": 689.71}, "shifts": [{"from": "free WF6's F bonded to W", "eV": {"r²SCAN": -3.61, "HSE06": -3.54, "PBEsol": -3.63}, "initial-state_part_in_r²SCAN_eV": -2.52, "final-state_part_in_r²SCAN_eV": -1.09}], "in_r²SCAN": {"bader_charge_without_and_with_the_hole_e": [-0.63, 0.05], "species'_gain_of_bader_electrons_with_the_hole": 0.29, "correction_for_the_hole's_images_already_included_eV": 3.21}}, {"line": "F 1s", "atom": "F3", "which_is": "F in F5W, bonded to W", "atoms_like_it_with_itself": 4, "bond_lengths_ang": {"W": [1.9]}, "hydrogen_bonds": ["accepted from O, 1.79 Å from the H"], "height_over_the_clean_face's_outermost_heavy_atom_ang": 2.0, "doubt": "Its energy was slow to settle, probably as electrons drifted into a level that the hole pulls down. So every functional's value may include some or all of that transfer, and a measured line may be split, or lie higher. ", "binding_energy_eV": {"r²SCAN": 690.71, "HSE06": 690.83, "PBEsol": 690.61}, "shifts": [{"from": "free WF6's F bonded to W", "eV": {"r²SCAN": -2.68, "HSE06": -2.63, "PBEsol": -2.73}, "initial-state_part_in_r²SCAN_eV": -1.68, "final-state_part_in_r²SCAN_eV": -1.0}], "in_r²SCAN": {"bader_charge_without_and_with_the_hole_e": [-0.66, 0.03], "species'_gain_of_bader_electrons_with_the_hole": 0.19, "range_of_the_like_atoms'_initial-state_shifts_from_this_one_eV": [-0.13, 0.34], "correction_for_the_hole's_images_already_included_eV": 3.09}}, {"line": "O 1s", "atom": "O4", "which_is": "surface O bonded to Zn, and to W of the species", "atoms_like_it_with_itself": 1, "bond_lengths_ang": {"Zn": [1.95], "species W": [1.76]}, "height_over_the_clean_face's_outermost_heavy_atom_ang": 0.2, "doubt": "Its energy was slow to settle, probably as electrons drifted into a level that the hole pulls down. So every functional's value may include some or all of that transfer, and a measured line may be split, or lie higher. ", "binding_energy_eV": {"r²SCAN": 536.6, "HSE06": 536.77, "PBEsol": 536.53}, "shifts": [{"from": "the substrate's own line", "eV": {"r²SCAN": 1.65, "HSE06": 1.81, "PBEsol": 1.49}, "initial-state_part_in_r²SCAN_eV": 1.15, "final-state_part_in_r²SCAN_eV": 0.5}], "in_r²SCAN": {"bader_charge_without_and_with_the_hole_e": [-1.01, -0.65], "correction_for_the_hole's_images_already_included_eV": 2.99}}], "agreement_of_the_functionals": {"shifts_whose_sign_they_agree_on": 4, "shifts_whose_sign_they_disagree_on": 0, "their_mean_span": "0.14 eV, or 5% of the shifts' mean size"}, "clean_face's_top_atoms'_binding_energies_in_r²SCAN_eV": ["O bonded to H and Zn, 0.0 Å deep: 536.17", "O bonded to 2 H and Zn, 0.0 Å deep: 537.30", "O bonded to H and 3 Zn, 1.6 Å deep: 536.60", "O bonded to 3 Zn, 1.6 Å deep: 534.72", "O bonded to 4 Zn, 2.6 Å deep: 534.95"], "structure": {"about": "In Å, with z along the outward normal. The atoms with lines are numbered, and the rest of the species and the slab's nearest atoms follow.", "cell_ang": [[12.903, 0.0, 0.0], [0.0, 10.392, 0.0], [0.0, 0.0, 27.0]], "atoms": ["W1 0.00 0.00 0.00", "F2 -0.41 -0.95 1.58", "F3 -1.70 0.80 0.28", "O4 0.16 0.83 -1.55", "F 0.86 1.27 1.01", "F 1.51 -1.06 -0.18", "F -0.95 -1.42 -0.88", "H -0.19 -1.59 -2.47", "H -2.89 0.42 -1.00", "Zn -0.03 1.48 -3.38", "H 3.29 -0.52 -2.05", "O -0.07 -1.83 -3.41", "O -3.48 0.32 -1.76", "H -3.35 -0.61 -2.16", "O 3.49 0.39 -1.72", "O 1.58 0.85 -4.28", "O -0.04 3.46 -3.40", "O -1.64 0.86 -4.26", "H -0.28 -4.67 -0.99", "H 0.01 4.00 -2.56", "O -3.30 -1.74 -3.31", "Zn -1.76 -1.11 -4.29", "H 4.47 0.38 -1.54", "Zn -0.05 -3.86 -3.35"]}, "run_times": ["the ground state of a slab in VASP, in PBEsol and then r²SCAN and then HSE06, with its answer to a field (181 atoms): 5,777 s on 16 vCPUs (AMD EPYC).", "a core hole of a slab in VASP, in PBEsol and then r²SCAN and then HSE06, 4 runs (181 atoms): 3,864 to 8,027 s each on 16 vCPUs (Intel Xeon).", "a core hole of a slab in VASP, in r²SCAN and then HSE06 (181 atoms): 6,276 s on 16 vCPUs (Intel Xeon)."]}